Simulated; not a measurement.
{"formula": "Ca3Ag9In2", "space_group": "Immm", "property": "optical response and colour of a metal", "method": {"name": "r²SCAN", "program": "dft", "known_error": "In our tests on 21 metals, its reflectance near 633 nm missed the measured one by 4 percentage points in the median, but by 19 to 28 in copper, TiN and AuAl₂, and in an earlier test by 38 in VN."}, "notes": ["The spectrum is that of independent particles, without local fields or spin–orbit coupling. The free electrons' damping isn't calculated, but taken as 0.1 eV. The transitions between bands are smeared by 0.1 eV, and their lifetimes, which would smooth peaks and dips, are left out.", "A reflectance is a flat surface's at normal incidence, and the colour is that of its mirror reflection in daylight. They and ε are means over polarisations. The film is free-standing and has that mean ε, and the sunlight is AM1.5G. The sphere is far smaller than the wavelength, and a value for a range is a mean over photon energy.", "r²SCAN puts the filled d bands of Ag too high, so any transitions from them begin too low, in a true metal by some tenths of an eV.", "The lowest plasmon is taken as the first energy at which ε₁ rises through zero with an ε₂ under 2, or under 5 if that zero is sharp. The strongest peak of energy loss can lie far higher. Over 8 eV ε₁ often grazes zero, so the plasmon can be many eV wide, and another zero could have counted. Its energy hasn't been tested against measurement."], "values": {"unscreened_plasma_energy_of_free_electrons_eV": 4.51, "least_unscreened_plasma_energy_over_polarisations_eV": 3.83, "polarisation_of_plasmon_and_onset": "along a", "lowest_plasmon_eV": 8.37, "interband_onset_eV": null, "reflectance_percent": {"450 nm": 71, "550 nm": 78, "633 nm": 79, "650 nm": 79}, "permittivity_at_633_nm": {"ε1": -17, "ε2": 10}, "interband_ε2": {"0.5 eV": 124, "0.75 eV": 83, "1 eV": 44, "1.25 eV": 27, "1.5 eV": 17, "2 eV": 9.3, "3 eV": 3.8, "5 eV": 4.3}, "plasmonic_quality_−ε1/ε2_at_633_nm": 1.6, "colour_CIELAB": {"L*": 91, "a*": -1, "b*": 5, "C*": 5}, "sunlight_absorbed_by_an_opaque_piece_percent": 22, "daylight_through_a_10_nm_film_percent": 38, "width_of_hyperbolic_range_eV": 0.0, "absorption_of_a_small_sphere_in_water_um2_per_um3": {"400 to 700 nm": 28, "700 to 1350 nm": 2.8}, "mean_interband_ε2_from_800_to_2500_nm": 54}, "structure": {"cell": {"a": 4.68, "b": 9.58, "c": 13.769}, "sites": [["Ca", "2a", 0, 0, 0], ["Ca", "4i", 0, 0, 0.2926], ["Ag", "2d", 0.5, 0, 0.5], ["Ag", "8l", 0, 0.2842, 0.1334], ["Ag", "8l", 0, 0.3582, 0.3313], ["In", "4h", 0, 0.1909, 0.5]], "relaxed_in": "r²SCAN", "starting_structure": "a calculated one from the Alexandria database"}, "ground_state": {"method": "r²SCAN", "program": "dft", "energy_above_hull_meV_per_atom": 43, "magnetic_order": "none"}, "notes_on_the_results": {"notes": ["The free electrons' plasma energy is 4.51 eV (5.3 along a, 3.8 along b and 4.3 along c). The plasmon is given for light polarised along a, where the crystal conducts best. That polarisation's ε₁ first rises through zero at 4.17 eV, but with an ε₂ of 3.5 that is too damped to count as a plasmon. With such a loss a zero counts only if its width is under a fifth of its energy, and this one's width is more than that energy. The lowest zero that is sharp, or has little loss, is the plasmon at 8.37 eV.", "Up to 8 eV, the mean ε₂ of the transitions between bands has a local peak of 4.3 at 5.0 eV. For light polarised along a, the ε₂ of the transitions between bands is already over 1 at 0.3 eV, the lowest energy that is looked at, so no onset is given. A clear window, in which it stays under 1 just above the plasmon, is looked for only where the plasmon lies under 5 eV.", "Between 0.5 and 5 eV, a small sphere of it in water absorbs with its most prominent peak at 3.44 eV, where its cross-section for each volume is 136 μm² per μm³ and ε is −3.3 + 2.3i for the polarisation that absorbs most. The sphere's plasmon needs ε₁ near −3.5 and a small ε₂.", "From 4.37 eV to 5.05 eV, ε₁ is negative for one polarisation and positive for another, and that is the widest of several such stretches. But to count as hyperbolic it has to be larger in size than ε₂ in both, and no such range is 0.05 eV wide. Within that stretch it comes nearest at 4.54 eV, where ε is −0.48 + 3.9i along a, 0.45 + 3.2i along b and −0.56 + 4.1i along c."]}, "run_times": {"this_property": ["r²SCAN single point with independent-particle optics (14 atoms, 288 k-points, 144-point k-mesh for the optics, 218 bands, k·p interpolation between the k-points): 62 s on 16 vCPUs (AMD EPYC)."]}}